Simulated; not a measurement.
{"formula": "C30H30CoN4O10", "space_group": "P-1", "property": "Bader charges", "method": {"name": "r²SCAN+rVV10, with Bader's analysis of the density", "program": "our DFT code", "known_error": "In our tests on over 100 crystals, our DFT code's and VASP's mean charges of an element differed by 0.01 e in the median, and by about 0.3 e at most, in perchlorates, where our DFT code's match a calculation with all the electrons."}, "notes": ["Sites are numbered by element in the order of the structure's list, and are given only where an element's atoms differ by 0.05 e or more.", "A Bader charge is not an oxidation state: in a salt it's usually smaller, and in an alloy it also counts how the atoms share the space.", "Our own script averages the atoms' charges, and gives any maximum of the density on a bond between two like atoms of a non-metal or metalloid to those atoms.", "The remaining notes are on the crystal's structure and ground state.", "Without a U, the gap in r²SCAN+rVV10 of a compound with moments on an open d shell can be several times too narrow.", "r²SCAN+rVV10 can choose the wrong magnetic order, or give one to a crystal that really has none."], "caution": "The crystal's structure or ground state is in some doubt; see the notes after the results.", "structure": {"cell": {"a": 8.076, "b": 9.095, "c": 9.536, "alpha": 85.56, "beta": 81.01, "gamma": 85.16}, "sites": [["N", "2i", 0.2318, 0.1496, 0.7723], ["N", "2i", 0.2309, 0.5315, 0.01], ["H", "2i", 0.0155, 0.6492, 0.4614], ["H", "2i", 0.1273, 0.121, 0.4481], ["H", "2i", 0.1728, 0.4742, 0.6166], ["H", "2i", 0.1543, 0.8814, 0.3468], ["H", "2i", 0.1709, 0.6293, 0.0458], ["H", "2i", 0.2774, 0.4118, 0.8311], ["H", "2i", 0.2625, 0.5914, 0.2665], ["H", "2i", 0.2867, 0.8561, 0.1801], ["H", "2i", 0.3265, 0.9955, 0.2884], ["H", "2i", 0.284, 0.8292, 0.6272], ["H", "2i", 0.4425, 0.9523, 0.611], ["H", "2i", 0.3998, 0.2644, 0.9571], ["H", "2i", 0.4127, 0.4338, 0.4362], ["H", "2i", 0.4497, 0.8878, 0.874], ["H", "2i", 0.4622, 0.8066, 0.4945], ["Co", "1a", 0, 0, 0], ["C", "2i", 0.0249, 0.6738, 0.5689], ["C", "2i", 0.0476, 0.159, 0.243], ["C", "2i", 0.0446, 0.7462, 0.8482], ["C", "2i", 0.057, 0.1937, 0.3793], ["C", "2i", 0.1118, 0.5778, 0.6539], ["C", "2i", 0.1225, 0.6112, 0.7947], ["C", "2i", 0.215, 0.5106, 0.8782], ["C", "2i", 0.2289, 0.9362, 0.2554], ["C", "2i", 0.3209, 0.439, 0.1011], ["C", "2i", 0.3269, 0.4866, 0.2356], ["C", "2i", 0.4023, 0.3038, 0.0611], ["C", "2i", 0.4115, 0.3977, 0.3306], ["C", "2i", 0.42, 0.8367, 0.6035], ["C", "2i", 0.4869, 0.2173, 0.1568], ["C", "2i", 0.4918, 0.2613, 0.2935], ["O", "2i", 0.0548, 0.7835, 0.9752], ["O", "2i", 0.1064, 0.1983, 0.7192], ["O", "2i", 0.123, 0.0362, 0.1791], ["O", "2i", 0.2211, 0.0431, 0.869], ["O", "2i", 0.3713, 0.2014, 0.7356]], "relaxed_in": "r²SCAN+rVV10", "starting_structure": "a measured one from the Crystallography Open Database"}, "values": {"mean_charges_e": {"N": -0.24, "H": 0.1, "Co": 1.43, "C": 0.16, "O": -0.83}, "charges_of_unlike_sites_e": {"N1": 0.88, "N2": -1.36, "H1": 0.08, "H2": 0.08, "H3": 0.07, "H4": 0.07, "H5": 0.52, "H6": 0.15, "H7": 0.05, "H8": 0.06, "H9": 0.06, "H10": 0.04, "H11": 0.03, "H12": 0.09, "H13": 0.05, "H14": 0.1, "H15": 0.05, "C1": -0.02, "C2": 0.47, "C3": 0.77, "C4": -0.01, "C5": -0.04, "C6": 0.02, "C7": 0.57, "C8": 0.44, "C9": 0.35, "C10": -0.02, "C11": -0.03, "C12": -0.02, "C13": -0.03, "C14": -0.04, "C15": -0.01, "O1": -1.22, "O2": -0.54, "O3": -1.17, "O4": -0.63, "O5": -0.57}, "mean_basin_volumes_Å3": {"N": 9.4, "H": 6.1, "Co": 9.4, "C": 10.0, "O": 14.8}}, "ground_state": {"method": "r²SCAN+rVV10", "program": "our DFT code", "energy_above_hull_meV_per_atom": 310, "magnetic_order": "ferromagnetic", "kind_of_order_is_decided_in_this_method": false}, "notes_on_the_results": {"notes": ["The remaining notes are on the crystal's structure and ground state.", "Its volume ends 6% smaller than in the measured structure from which it began. The calculation leaves out thermal and zero-point expansion.", "The magnetic order is undecided, since the lowest states are too close to rank with confidence. The spins lie 8.1 Å or more apart and hardly couple, so they would be paramagnetic at all but the lowest temperatures."]}, "run_times": {"this_property": ["Our DFT code, r²SCAN+rVV10 single point with Bader charges (75 atoms, 64 k-points, spin-polarised): 3.1 min on 16 vCPUs (AMD EPYC)."]}}